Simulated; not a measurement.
{"formula": "CrSbO4", "space_group": "P2_1/c", "property": "electric field gradients and quadrupole couplings", "method": {"name": "r²SCAN+U (U = 1 eV on Cr)", "program": "dft", "known_error": "In our tests on 74 crystals, none a known magnet or with a U, 83 quadrupole couplings lay typically 10% from the measured ones, but small ones can be far off, and in four salts with nearly degenerate d orbitals Fe's Mössbauer splittings were mostly 1.6 to 3 times too large."}, "notes": ["The gradients are for atoms at rest. Vzz is the tensor's principal value of largest size. A coupling is the size of eQVzz/h, for the isotope's tabulated quadrupole moment Q (Stone, IAEA, INDC(NDS)-0833, 2021). A site's number counts its element's sites in the structure's order.", "Spin–orbit coupling is left out, which can move the gradients at and beside Sb. In our tests it moved some heavy elements' by next to nothing, and Bi's in Bi₂Se₃ by over half.", "The gradients are those of the magnetic state, whose order, uneven filling of the orbitals or slight distortion can give a site a gradient or an asymmetry that the structure's symmetry forbids. Where it makes a site's atoms differ, the largest is given. An NQR line leaves out the hyperfine field of that order, which would split it.", "The remaining notes are on the crystal's structure and ground state.", "In our tests on oxides, the gap in r²SCAN with a U missed measured ones by 0.5 eV on average, and was about as often too wide as too narrow.", "r²SCAN+U can choose the wrong magnetic order, or give one to a crystal that really has none."], "structure": {"cell": {"a": 5.512, "b": 4.615, "c": 5.563, "beta": 112.89}, "sites": [["Cr", "2a", 0, 0, 0], ["Sb", "2d", 0.5, 0, 0.5], ["O", "4e", 0.158, 0.1936, 0.3487], ["O", "4e", 0.3467, 0.6976, 0.6551]], "relaxed_in": "r²SCAN+U (U = 1 eV on Cr)", "starting_structure": "a calculated one from the Alexandria database"}, "values": {"sites": {"Cr": {"Vzz_1e21_V_per_m2": 1.59, "asymmetry": 0.1, "isotope": "53Cr", "quadrupole_coupling_size_MHz": 5.76, "highest_NQR_line_MHz": 2.88}, "Sb": {"Vzz_1e21_V_per_m2": -12.3, "asymmetry": 0.18, "Vzz_axis": "towards a neighbouring O", "isotope": "121Sb", "quadrupole_coupling_size_MHz": 162, "highest_NQR_line_MHz": 48.3}, "O1": {"Vzz_1e21_V_per_m2": -10.7, "asymmetry": 0.73, "isotope": "17O", "quadrupole_coupling_size_MHz": 6.65, "highest_NQR_line_MHz": 1.84}, "O2": {"Vzz_1e21_V_per_m2": -10.9, "asymmetry": 0.64, "isotope": "17O", "quadrupole_coupling_size_MHz": 6.76, "highest_NQR_line_MHz": 1.9}}}, "ground_state": {"method": "r²SCAN+U", "program": "dft", "energy_above_hull_meV_per_atom": 0, "magnetic_order": "antiferromagnetic"}, "notes_on_the_results": {"notes": ["By Löwdin's projections, Sb's p orbital along the axis of Vzz holds 0.59 electrons, and the two across it 0.58 each on average. These counts move charge from anions to cations, so they compare only between sites with like neighbours, and to about 0.03 electron. In our tests an imbalance of under 0.2 electron followed the gradient poorly."]}, "run_times": {"this_property": ["r²SCAN+U single point with electric field gradients (24 atoms, 144 k-points, spin-polarised): 39 s on 16 vCPUs (Intel Xeon).", "r²SCAN+U single point (24 atoms, 144 k-points, spin-polarised): 60 s on 16 vCPUs (Intel Xeon).", "Together these used 26 vCPU-minutes."]}}